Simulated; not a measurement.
{"fragment": "HCO", "formula": "CHO", "covered_by": "(Cp)*, 3 in the cell, or 1.7 a nm²", "abbreviations": {"Cp": "cyclopentadienyl, C5H5"}, "face": "Rh(211)", "about": "Part of a network of reactions for the thermal atomic layer deposition of Rh on itself. The slab was cut from the crystal at rev-vdW-DF2's lattice (a = 3.811 Å), and is 8.4 Å thick, with its lowest 50% of atoms held. It has (111) terraces three atoms wide, between (100) steps. In rev-vdW-DF2's tests of this slab with Cl, CO and an adatom, a finer k-mesh than the energies' moved an energy of adsorption by up to 0.02 eV (1.3%), a wider cell (where the site was the same) by 0.006 eV (0.4%), and more held layers by 0.03 eV (1.7%), where the percentages are of those energies' mean size. The clean slab has no moment in rev-vdW-DF2, but r²SCAN+rVV10 has a magnetic state that is 2 meV an atom lower, which isn't used.", "method": "Plane-wave PAW DFT in our DFT code. rev-vdW-DF2 made the structures and vibrations, from starts that learned potentials proposed, and r²SCAN+rVV10, optB88-vdW and RPBE are single points on those structures. optB88-vdW is close kin to rev-vdW-DF2, so their agreement shows little. RPBE has no dispersion, so it binds large fragments too weakly, to the slab and to each other. A star marks what is adsorbed. Energies are electronic, with no zero-point energy unless they say so. PET-MAD ran with D3 dispersion. The slab is Rh120, with its lowest 60 atoms held, in a cell of 1.78 nm² by 25 Å, with a dipole correction. Its k-mesh is 2×2 shifted for structures and 2×2 shifted for energies, which are extrapolated from a Gaussian smearing of 0.2 eV. Each energy had a search for lower electronic states. rev-vdW-DF2's also tested for a magnet, and the other methods have spin only where it found one. In a bond or a structure the slab's atoms are marked (s) and the layer's (l), and z is from the slab's highest atom under the layer alone. Atoms count as bonded within 1.22 times the sum of their covalent radii plus 0.1 Å, and hollows of different stacking aren't told apart. Wavenumbers are with the slab held still, so by the reduced mass the stretch of a bond to one of its atoms is too low, by up to about half where that atom is much the lighter. The layer is held still too, so the stretch of a heavy atom's bond to one of its light atoms can be several times too low. The layer's copies are spectators, and whatever the equation names is added to them. Every structure has that same count, which stay whole on the slab but are arranged anew, and its energy is taken against the layer alone, as its own search arranged it, which needn't be the lowest way. What is added can squeeze the spectators into the rest of a small cell, which can cost more than on a wide face at this coverage. Only a metal atom that is added, bare or in a complex, may bond to spectators, and not if one of its ligands is their like. Any other bond to one counts as another species, and so as another step. Whether such a layer would form, or last at a process's temperature, isn't tested here.", "the_layer_alone_in_rev-vdW-DF2": {"copies_by_their_bonds": {"C to 1 Rh (×5)": 3}}, "known_errors": ["Against 9 binding energies of H, O and small molecules on Ru, Rh and Ir, derived from measurements, the mean absolute error was 0.33 eV (29% of the mean size) in rev-vdW-DF2, 0.49 (43%) in r²SCAN+rVV10, 0.33 (29%) in optB88-vdW and 0.29 (25%) in RPBE. In rev-vdW-DF2, all of them were too strong. RPBE's error is mostly that of NH₃ and two alkanes, which it binds too weakly or not at all. In rev-vdW-DF2, 7 differences between them of over 0.2 eV (0.61 on average) were 25% off, and 100% had the right sign. So rev-vdW-DF2 missed our pass mark (0.2 eV and 25%, with differences under 50% off and 85% right in sign). Trends between faces are barely tested. No measured case had a halogen, a precursor or a large ligand, or was on Mo or a compound.", "That check is of clean faces. Among spectators only two values were checked, water's binding among O on Ru and CO's barrier to burning among O on Rh (with 0.44 of a layer, against the measured 0.5), and the mean absolute error was 0.18 eV (20% of the mean size) in rev-vdW-DF2, 0.33 (37%) in r²SCAN+rVV10, 0.18 (21%) in optB88-vdW and 0.27 (30%) in RPBE. These are too few for a pass.", "A lower arrangement may exist. A fragment that is no step's reactant has seldom had such a start.", "Of 161 random states and tops on covered faces, a search twice as long from another seed found one lower by over 0.1 eV for 29 (18%), by 1.12 eV at most, and only a higher one for 25. It found one for 1 of the 2 that had none.", "In 14 random cases with no spin in the narrower cells, VASP's r²SCAN+rVV10 gave the saddles' heights over their two ends within 0.008 eV of this program's on average (1.0% of their mean size), and 0.04 eV at worst."], "search": "The learned potential PET-MAD relaxed 66 starts, and then 32 changes to the lowest. Some were set aside, as it broke up (11 starts); it bonded to a spectator (2 starts). Another learned potential relaxed the lowest again. DFT relaxed 4 of the proposed structures.", "reaction": "CH4(g) + H2O(g) → HCO* + 2.5 H2(g)", "its_energy_eV": {"covered": {"rev-vdW-DF2": 0.99, "r²SCAN+rVV10": 1.09, "optB88-vdW": 0.92, "RPBE": 1.54, "range": "0.62 eV, 55% of their mean size (0.17 eV without RPBE)", "signs": "agree"}, "clean": {"rev-vdW-DF2": 1.01, "r²SCAN+rVV10": 0.96, "optB88-vdW": 1.05, "RPBE": 1.9}}, "rise_from_the_clean_face_eV": {"rev-vdW-DF2": -0.01, "r²SCAN+rVV10": 0.13, "optB88-vdW": -0.13, "RPBE": -0.35, "range": "0.48 eV, 310% of their mean size (0.26 eV without RPBE)", "signs": "differ"}, "in_rev-vdW-DF2": {"bonded": "C to 1 Rh; O to 1 Rh", "bonded_on_the_clean_face": "C to 3 Rh; O to 2 Rh", "bonds_to_the_slab_Å": {"C1–Rh(s)": [1.91], "O3–Rh(s)": [2.13]}, "own_bonds_Å": {"C1–H2": 1.11, "C1–O3": 1.26}, "bader_charge_e": -0.32, "bader_charges_e": {"C1": 0.67, "H2": 0.06, "O3": -1.05}, "work_function_eV": {"the_layer_alone": 4.18, "with_it": 4.17}, "wavenumbers_cm-1": "61 189 210 339 536 710 1177 1398 2821", "to_the_nearest_spectators_Å": ["O3–H(l) 3.14", "O3–H(l) 3.76", "H2–H(l) 4.26"], "structure_Å": "C1 0.00 0.00 1.78; H2 0.25 -0.63 2.66; O3 -0.23 1.22 1.99; Rh(s) -0.04 -0.78 0.03; Rh(s) -0.55 1.84 -0.02; H(l) -2.52 3.38 2.08; H(l) 2.58 3.70 1.78; H(l) 3.73 -2.85 1.62"}, "notes": ["Some of the clean face's values are from a cell of another width."], "run_times": ["a search for a fragment's layers with the learned potential PET-MAD (220 atoms): 8,551 s on 16 vCPUs (AMD EPYC).", "anneals by molecular dynamics, and relaxations with a learned potential, and not DFT (150 atoms): 144 s on one shared H100.", "relaxations with a learned potential, and not DFT, 2 runs (150 to 153 atoms): 2 to 3 s each on one shared H100.", "rev-vdW-DF2 relaxation of a slab in our DFT code, 9 runs (150 to 153 atoms): 207 to 1,028 s each on 16 vCPUs (AMD EPYC, Intel Xeon).", "rev-vdW-DF2 single point on a slab in our DFT code, with a search for lower electronic states, 5 runs (150 to 153 atoms): 117 to 897 s each on 16 vCPUs (AMD EPYC, Intel Xeon).", "a search for a fragment's poses with the learned potential PET-MAD (123 atoms): 238 s on 16 vCPUs (AMD EPYC).", "a search for a fragment's poses among spectators with the learned potential PET-MAD (153 atoms): 715 s on 16 vCPUs (Intel Xeon).", "r²SCAN+rVV10 single point on a slab in our DFT code, with a search for lower electronic states, 2 runs (150 to 153 atoms): 335 to 343 s each on 16 vCPUs (AMD EPYC, Intel Xeon).", "optB88-vdW single point on a slab in our DFT code, with a search for lower electronic states, 2 runs (150 to 153 atoms): 112 to 198 s each on 16 vCPUs (Intel Xeon).", "RPBE single point on a slab in our DFT code, with a search for lower electronic states, 2 runs (150 to 153 atoms): 78 to 301 s each on 16 vCPUs (AMD EPYC, Intel Xeon).", "rev-vdW-DF2 force constants of an adsorbate by finite differences in our DFT code (153 atoms): 962 s on 16 vCPUs (Intel Xeon)."]}